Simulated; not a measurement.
{"formula": "Pt2Ge", "space_group": "P-62m", "property": "formation and cohesive energy", "units": {"formation energy": "eV per atom", "cohesive energy": "eV per atom"}, "notes": ["These energies are for 0 K, without zero-point motion, and without spin–orbit coupling unless their method names it.", "The starting structure is a calculated one from the Materials Project, with 9 atoms in the primitive cell.", "A method without structure_from relaxed the crystal itself. Its time sums all of its runs on this crystal, with any search of magnetic orders. A method with structure_from starts from that ground state, whose runs its time leaves out, and so does one with relaxed_again_from, which then relaxes the crystal by its own method. Runs on elements and free atoms, which many crystals share, are mostly left out too. Machines differ, so like runs' times can differ severalfold. K-points are counted before symmetry."], "calculated": {"learned potentials": [{"method": "MACE-MPA-0 (a learned potential that was trained on PBE), at its own relaxed structure and not DFT's", "program": "UPET 0.3.1; MACE 0.3.16; ASE 3.30", "values": {"formation energy": -0.348}, "vCPU_hours": 0.42, "longest_run": "The learned potentials MACE-MPA-0, PET-MAD, PET-OMat and PET-OMATPES, relaxation in each (40 atoms): 37 s on 4 vCPUs (AMD EPYC)", "time_is_shared_with": ["PET-MAD", "PET-OMATPES", "PET-OMat"]}, {"method": "PET-MAD (a learned potential that was trained on r²SCAN), at its own relaxed structure and not DFT's", "program": "UPET 0.3.1; MACE 0.3.16; ASE 3.30", "values": {"formation energy": -0.356}, "vCPU_hours": 0.42, "longest_run": "The learned potentials MACE-MPA-0, PET-MAD, PET-OMat and PET-OMATPES, relaxation in each (40 atoms): 37 s on 4 vCPUs (AMD EPYC)", "time_is_shared_with": ["PET-OMATPES", "PET-OMat", "MACE-MPA-0"]}, {"method": "PET-OMat (a learned potential that was trained on PBE), at its own relaxed structure and not DFT's", "program": "UPET 0.3.1; MACE 0.3.16; ASE 3.30", "values": {"formation energy": -0.348}, "vCPU_hours": 0.42, "longest_run": "The learned potentials MACE-MPA-0, PET-MAD, PET-OMat and PET-OMATPES, relaxation in each (40 atoms): 37 s on 4 vCPUs (AMD EPYC)", "time_is_shared_with": ["PET-MAD", "PET-OMATPES", "MACE-MPA-0"]}, {"method": "PET-OMATPES (a learned potential that was trained on r²SCAN), at its own relaxed structure and not DFT's", "program": "UPET 0.3.1; MACE 0.3.16; ASE 3.30", "values": {"formation energy": -0.376}, "vCPU_hours": 0.42, "longest_run": "The learned potentials MACE-MPA-0, PET-MAD, PET-OMat and PET-OMATPES, relaxation in each (40 atoms): 37 s on 4 vCPUs (AMD EPYC)", "time_is_shared_with": ["PET-MAD", "PET-OMat", "MACE-MPA-0"]}], "the local density approximation": [{"method": "LDA", "program": "our DFT code", "notes": ["Its PAW files were made for PBE, and in tests two programs' LDA formation energies typically differed by 0.01 eV per atom, and by 0.02 in oxides."], "values": {"formation energy": -0.368}, "vCPU_hours": 0.17, "longest_run": "Our DFT code, LDA single point with band energies (9 atoms, 432 k-points, bands at 158 k-points): 32 s on 4 vCPUs (Intel Xeon)"}], "GGAs": [{"method": "AM05", "program": "VASP 6.6.1", "values": {"formation energy": -0.383}}, {"method": "BLYP", "program": "our DFT code", "values": {"formation energy": -0.251}, "vCPU_hours": 0.17, "longest_run": "Our DFT code, BLYP single point with band energies (9 atoms, 396 k-points, bands at 148 k-points): 35 s on 4 vCPUs (Intel Xeon)"}, {"method": "PBE", "program": "VASP 6.6.1", "values": {"formation energy": -0.344}}, {"method": "PBE", "program": "our DFT code", "values": {"formation energy": -0.346}, "vCPU_hours": 0.16, "longest_run": "Our DFT code, PBE single point with band energies (9 atoms, 396 k-points, bands at 158 k-points): 32 s on 4 vCPUs (Intel Xeon)"}, {"method": "PBEsol", "program": "our DFT code", "values": {"formation energy": -0.377}, "vCPU_hours": 0.17, "longest_run": "Our DFT code, PBEsol single point with band energies (9 atoms, 396 k-points, bands at 158 k-points): 32 s on 4 vCPUs (Intel Xeon)"}, {"method": "PBEsol", "program": "VASP 6.6.1", "values": {"formation energy": -0.374}}, {"method": "revPBE", "program": "our DFT code", "values": {"formation energy": -0.341}, "vCPU_hours": 0.17, "longest_run": "Our DFT code, revPBE single point with band energies (9 atoms, 396 k-points, bands at 148 k-points): 36 s on 4 vCPUs (Intel Xeon)"}, {"method": "RPBE", "program": "our DFT code", "values": {"formation energy": -0.339}, "vCPU_hours": 0.17, "longest_run": "Our DFT code, RPBE single point with band energies (9 atoms, 396 k-points, bands at 148 k-points): 39 s on 4 vCPUs (Intel Xeon)"}], "GGAs with dispersion forces": [{"method": "BEEF-vdW", "program": "VASP 6.6.1", "values": {"formation energy": -0.335}, "notes_on_the_results": {"notes": ["Its formation energy is from fcc Pt (space group Fm-3m, ferromagnetic in BEEF-vdW, unlike the real metal) and Ge (space group Fd-3m)."]}}, {"method": "optB86b-vdW", "program": "VASP 6.6.1", "values": {"formation energy": -0.346}}, {"method": "optB88-vdW", "program": "VASP 6.6.1", "values": {"formation energy": -0.314}}, {"method": "PBE+D3", "program": "our DFT code", "values": {"formation energy": -0.377}, "vCPU_hours": 0.16, "longest_run": "Our DFT code, PBE+D3 single point with band energies (9 atoms, 396 k-points, bands at 158 k-points): 32 s on 4 vCPUs (Intel Xeon)"}, {"method": "rev-vdW-DF2", "program": "VASP 6.6.1", "values": {"formation energy": -0.333}}, {"method": "revPBE+D3", "program": "our DFT code", "values": {"formation energy": -0.402}, "vCPU_hours": 0.16, "longest_run": "Our DFT code, revPBE+D3 single point with band energies (9 atoms, 432 k-points, bands at 158 k-points): 32 s on 4 vCPUs (Intel Xeon)"}, {"method": "rVV10", "program": "VASP 6.6.1", "values": {"formation energy": -0.282}}, {"method": "vdW-DF-cx", "program": "VASP 6.6.1", "values": {"formation energy": -0.363}}, {"method": "vdW-DF2", "program": "VASP 6.6.1", "values": {"formation energy": -0.205}}, {"method": "vdW-DF3-opt2", "program": "VASP 6.6.1", "values": {"formation energy": -0.334}}, {"method": "BEEF-vdW, with its ensemble's spread", "program": "VASP 6.6.1", "relaxed_again_from": "r²SCAN", "uncertainty_of_the_calculation": {"formation energy": 0.09}, "values": {"formation energy": -0.336}}], "meta-GGAs": [{"method": "LAK", "program": "VASP 6.6.1", "notes": ["Its formation energy is from fcc Pt (space group Fm-3m, ferromagnetic in LAK, unlike the real metal) and Ge (space group Fd-3m)."], "values": {"formation energy": -0.339}}, {"method": "MS2", "program": "VASP 6.6.1", "values": {"formation energy": -0.39}}, {"method": "OFR2", "program": "VASP 6.6.1", "notes": ["In our tests this functional took one or more elements, which it isn't run on, to energies that seem too low by over 0.1 eV per atom. A compound could do the same."], "values": {"formation energy": -0.338}}, {"method": "revTPSS", "program": "VASP 6.6.1", "notes": ["In our tests this functional took one or more elements, which it isn't run on, to energies that seem too low by over 0.1 eV per atom. A compound could do the same."], "values": {"formation energy": -0.404}}, {"method": "r²SCAN", "program": "our DFT code", "values": {"formation energy": -0.359, "cohesive energy": 5.44}, "vCPU_hours": 0.16, "longest_run": "Our DFT code, r²SCAN single point with band energies (9 atoms, 396 k-points, bands at 148 k-points): 27 s on 4 vCPUs (AMD EPYC)"}, {"method": "r²SCAN", "program": "VASP 6.6.1", "values": {"formation energy": -0.364, "cohesive energy": 5.42}}, {"method": "r²SCAN", "program": "ABINIT 10.8.3", "values": {"formation energy": -0.357}}, {"method": "r²SCAN+D3", "program": "our DFT code", "values": {"formation energy": -0.374}, "vCPU_hours": 0.21, "longest_run": "Our DFT code, r²SCAN+D3 single point (9 atoms, 896 k-points): 29 s on 4 vCPUs (Intel Xeon)"}, {"method": "r²SCAN+D4", "program": "our DFT code", "values": {"formation energy": -0.367}, "vCPU_hours": 0.2, "longest_run": "Our DFT code, r²SCAN+D4 single point (9 atoms, 896 k-points): 30 s on 4 vCPUs (Intel Xeon)"}, {"method": "r²SCAN+rVV10", "program": "our DFT code", "values": {"formation energy": -0.364, "cohesive energy": 5.8}, "vCPU_hours": 0.3, "longest_run": "Our DFT code, r²SCAN+rVV10 single point (9 atoms, 896 k-points): 33 s on 4 vCPUs (Intel Xeon)"}, {"method": "r²SCAN-L", "program": "VASP 6.6.1", "notes": ["In our tests this functional took one or more elements, which it isn't run on, to energies that seem too low by over 0.1 eV per atom. A compound could do the same."], "values": {"formation energy": -0.309}}, {"method": "SCAN", "program": "VASP 6.6.1", "notes": ["Its formation energy is from fcc Pt (space group Fm-3m, ferromagnetic in SCAN, unlike the real metal) and Ge (space group Fd-3m)."], "values": {"formation energy": -0.42}}, {"method": "r²SCAN+rVV10, corrected for spin–orbit coupling", "program": "our DFT code", "structure_from": "r²SCAN+rVV10", "spin_orbit_shift_from": {"formation energy": "r²SCAN+rVV10+SOC in our DFT code", "cohesive energy": "r²SCAN+rVV10+SOC in our DFT code"}, "values": {"formation energy": -0.314}, "vCPU_hours": 0.14, "longest_run": "Our DFT code, r²SCAN+rVV10+SOC single point with density of states (9 atoms, 200 k-points, 1,600-point k-mesh for the density of states): 31 s on 16 vCPUs (Intel Xeon)"}, {"method": "r²SCAN, corrected for spin–orbit coupling", "program": "our DFT code", "structure_from": "r²SCAN", "spin_orbit_shift_from": {"formation energy": "r²SCAN+SOC in our DFT code", "cohesive energy": "r²SCAN+SOC in our DFT code"}, "values": {"formation energy": -0.309}, "vCPU_hours": 0.083, "longest_run": "Our DFT code, r²SCAN+SOC single point with density of states (9 atoms, 200 k-points, 1,600-point k-mesh for the density of states): 75 s on 4 vCPUs (AMD EPYC)"}], "hybrid functionals": [{"method": "B3LYP", "program": "our DFT code", "values": {"formation energy": -0.405}, "vCPU_hours": 2.9, "longest_run": "Our DFT code, B3LYP relaxation (9 atoms, 112 k-points, 7 steps): 5.7 min on 16 vCPUs (AMD EPYC)", "notes_on_the_results": {"notes": ["Its formation energy is from fcc Pt (space group Fm-3m, ferromagnetic in the lowest state that our search found in B3LYP, unlike the real metal) and Ge (space group Fd-3m)."]}}, {"method": "HSE06", "program": "our DFT code", "notes": ["Its formation energy is from fcc Pt (space group Fm-3m, ferromagnetic in the lowest state that our search found in HSE06, unlike the real metal; the moments lower it by about 40 meV per atom) and Ge (space group Fd-3m)."], "values": {"formation energy": -0.516}, "vCPU_hours": 1.5, "longest_run": "Our DFT code, HSE06 relaxation (9 atoms, 112 k-points, 6 steps): 1.9 min on 16 vCPUs (AMD EPYC)"}, {"method": "HSE06", "program": "VASP 6.6.1", "notes": ["Its formation energy is from fcc Pt (space group Fm-3m, ferromagnetic in the lowest state that our search found in HSE06, unlike the real metal; the moments lower it by about 40 meV per atom) and Ge (space group Fd-3m)."], "values": {"formation energy": -0.518}}, {"method": "HSE06+D3", "program": "our DFT code", "values": {"formation energy": -0.558}, "vCPU_hours": 1.9, "longest_run": "Our DFT code, HSE06+D3 relaxation (9 atoms, 112 k-points, 6 steps): 2.8 min on 16 vCPUs (AMD EPYC)", "notes_on_the_results": {"notes": ["Its formation energy is from fcc Pt (space group Fm-3m, ferromagnetic in the lowest state that our search found in HSE06+D3, unlike the real metal; the moments lower it by about 40 meV per atom) and Ge (space group Fd-3m)."]}}, {"method": "HSEsol", "program": "our DFT code", "values": {"formation energy": -0.534}, "vCPU_hours": 2.1, "longest_run": "Our DFT code, HSEsol relaxation (9 atoms, 112 k-points, 6 steps): 3.7 min on 16 vCPUs (AMD EPYC)", "notes_on_the_results": {"notes": ["Its formation energy is from fcc Pt (space group Fm-3m, ferromagnetic in the lowest state that our search found in HSEsol, unlike the real metal) and Ge (space group Fd-3m)."]}}, {"method": "PBE0", "program": "our DFT code", "values": {"formation energy": -0.537}, "vCPU_hours": 3.6, "longest_run": "Our DFT code, PBE0 relaxation (9 atoms, 112 k-points, 6 steps): 5.9 min on 16 vCPUs (AMD EPYC)", "notes_on_the_results": {"notes": ["Its formation energy is from fcc Pt (space group Fm-3m, ferromagnetic in the lowest state that our search found in PBE0, unlike the real metal) and Ge (space group Fd-3m)."]}}, {"method": "r²SCANh", "program": "our DFT code", "values": {"formation energy": -0.436}, "vCPU_hours": 2.6, "longest_run": "Our DFT code, r²SCANh relaxation (9 atoms, 112 k-points, 6 steps): 4.2 min on 16 vCPUs (AMD EPYC)", "notes_on_the_results": {"notes": ["Its formation energy is from fcc Pt (space group Fm-3m, ferromagnetic in the lowest state that our search found in r²SCANh, unlike the real metal) and Ge (space group Fd-3m)."]}}, {"method": "HSE06, corrected for spin–orbit coupling", "program": "our DFT code", "structure_from": "HSE06", "spin_orbit_shift_from": {"formation energy": "r²SCAN+SOC in our DFT code"}, "notes": ["Its formation energy is from fcc Pt (space group Fm-3m, ferromagnetic in the lowest state that our search found in HSE06, unlike the real metal; the moments lower it by about 40 meV per atom) and Ge (space group Fd-3m)."], "values": {"formation energy": -0.465}, "H100_GPU_hours": 0.00093, "longest_run": "Our DFT code, r²SCAN+SOC single point with density of states (9 atoms, 200 k-points, 1,600-point k-mesh for the density of states): 3 s on one H100 GPU"}], "the RPA": [{"method": "RPA", "program": "VASP 6.6.1", "structure_from": "r²SCAN", "uncertainty_of_the_calculation": {"formation energy": 0.03, "cohesive energy": 0.18}, "notes": ["The RPA's orbitals, r²SCAN's and not PBEsol's, were chosen here partly because they matched measured energies and volumes slightly better, in tests that may have included this crystal."], "values": {"formation energy": -0.37, "cohesive energy": 5.38}}]}, "without_a_value": [{"methods": ["AFQMC on cohesion, on r²SCAN in our DFT code"], "why": "Our set-up doesn't run it: As it's set up here, AFQMC walks closed shells at one k-point, so it takes only an insulator without moments, and this crystal isn't one."}, {"methods": ["diffusion Monte Carlo on cohesion, on r²SCAN in our DFT code"], "why": "Our set-up doesn't run it: As it's set up here, diffusion Monte Carlo takes only an insulator without moments, and this crystal isn't one."}]}